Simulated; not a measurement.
{"formula": "AgSO3F", "space_group": "P2_1", "property": "infrared spectrum", "method": {"name": "r²SCAN, from the harmonic vibrations at Γ and the Born charges", "program": "dft", "known_error": "In our tests of r²SCAN on 200 measured infrared and Raman lines of 41 crystals, half of the frequencies were within 1.6% and nine in ten within 7%, soft ones worst, but no intensity was compared with a measurement."}, "notes": ["By symmetry, the optical modes are 35A + 34B, seen in both Raman and infrared spectra.", "Only a few kinds of bond are examined in naming a mode's motion, so it may also stretch others.", "The lines are at their harmonic, transverse frequencies. Stability away from Γ wasn't calculated. Intensities are areas, averaged over directions and for a mole of the formula as it's written. A relative one has the largest as 100. Brackets give the direction of the field that is absorbed. Only the main shares of the kinetic energy are given.", "The remaining notes are on the crystal's structure and ground state.", "r²SCAN puts Cu's and Ag's filled d levels too high, so such a compound's gap is typically 0.8 to 1.5 eV too narrow, and can close."], "values": {"infrared_active_lines": 69, "strongest_line_cm-1": 1219, "its_intensity_km_per_mol": 823, "total_intensity_km_per_mol": 2546, "highest_polar_longitudinal_frequency_cm-1": 1328, "lines": [{"frequency_cm-1": 22, "symmetry": "B (⊥ b)", "relative_intensity": 0, "raman_active": true, "kinetic_energy": "Ag 74%"}, {"frequency_cm-1": 33, "symmetry": "A (∥ b)", "relative_intensity": 0, "raman_active": true, "kinetic_energy": "Ag 62%, O 23%"}, {"frequency_cm-1": 43, "symmetry": "A (∥ b)", "relative_intensity": 0, "raman_active": true, "kinetic_energy": "Ag 84%"}, {"frequency_cm-1": 47, "symmetry": "A (∥ b)", "relative_intensity": 0, "raman_active": true, "kinetic_energy": "Ag 66%, O 18%"}, {"frequency_cm-1": 55, "symmetry": "A (∥ b)", "relative_intensity": 0, "raman_active": true, "kinetic_energy": "Ag 69%, O 17%"}, {"frequency_cm-1": 57, "symmetry": "B (⊥ b)", "relative_intensity": 0, "raman_active": true, "kinetic_energy": "O 41%, Ag 39%, F 17%"}, {"frequency_cm-1": 58, "symmetry": "B (⊥ b)", "relative_intensity": 0, "raman_active": true, "kinetic_energy": "Ag 65%, O 30%"}, {"frequency_cm-1": 62, "symmetry": "B (⊥ b)", "relative_intensity": 0, "raman_active": true, "kinetic_energy": "Ag 47%, O 35%"}, {"frequency_cm-1": 70, "symmetry": "A (∥ b)", "relative_intensity": 0, "raman_active": true, "kinetic_energy": "O 32%, Ag 25%, F 22%", "motion": "shifts SO₃F groups"}, {"frequency_cm-1": 71, "symmetry": "A (∥ b)", "relative_intensity": 0, "raman_active": true, "kinetic_energy": "O 45%, F 28%, S 18%", "motion": "shifts SO₃F groups"}, {"frequency_cm-1": 75, "symmetry": "A (∥ b)", "relative_intensity": 1, "raman_active": true, "kinetic_energy": "Ag 39%, O 35%, F 19%"}, {"frequency_cm-1": 75, "symmetry": "B (⊥ b)", "relative_intensity": 2, "raman_active": true, "kinetic_energy": "Ag 37%, O 26%, F 25%"}, {"frequency_cm-1": 81, "symmetry": "B (⊥ b)", "relative_intensity": 0, "raman_active": true, "kinetic_energy": "Ag 43%, O 32%, F 16%"}, {"frequency_cm-1": 84, "symmetry": "A (∥ b)", "relative_intensity": 0, "raman_active": true, "kinetic_energy": "O 77%", "motion": "turns SO₃F groups"}, {"frequency_cm-1": 87, "symmetry": "B (⊥ b)", "relative_intensity": 0, "raman_active": true, "kinetic_energy": "O 44%, F 23%, S 23%", "motion": "shifts SO₃F groups"}, {"frequency_cm-1": 94, "symmetry": "A (∥ b)", "relative_intensity": 0, "raman_active": true, "kinetic_energy": "Ag 46%, O 30%, F 18%"}, {"frequency_cm-1": 97, "symmetry": "B (⊥ b)", "relative_intensity": 0, "raman_active": true, "kinetic_energy": "O 45%, F 37%, S 16%", "motion": "shifts SO₃F groups"}, {"frequency_cm-1": 97, "symmetry": "A (∥ b)", "relative_intensity": 0, "raman_active": true, "kinetic_energy": "O 43%, Ag 36%, F 18%"}, {"frequency_cm-1": 99, "symmetry": "A (∥ b)", "relative_intensity": 0, "raman_active": true, "kinetic_energy": "O 44%, F 36%", "motion": "turns SO₃F groups"}, {"frequency_cm-1": 102, "symmetry": "B (⊥ b)", "relative_intensity": 1, "raman_active": true, "kinetic_energy": "O 53%, F 23%, Ag 18%", "motion": "turns SO₃F groups"}, {"frequency_cm-1": 111, "symmetry": "B (⊥ b)", "relative_intensity": 1, "raman_active": true, "kinetic_energy": "Ag 48%, O 32%"}, {"frequency_cm-1": 113, "symmetry": "B (⊥ b)", "relative_intensity": 0, "raman_active": true, "kinetic_energy": "Ag 46%, O 32%, F 17%"}, {"frequency_cm-1": 118, "symmetry": "A (∥ b)", "relative_intensity": 0, "raman_active": true, "kinetic_energy": "O 39%, F 29%, S 20%", "motion": "shifts SO₃F groups"}, {"frequency_cm-1": 120, "symmetry": "A (∥ b)", "relative_intensity": 0, "raman_active": true, "kinetic_energy": "O 55%, F 30%", "motion": "turns SO₃F groups"}, {"frequency_cm-1": 124, "symmetry": "B (⊥ b)", "relative_intensity": 2, "raman_active": true, "kinetic_energy": "O 57%, S 19%"}, {"frequency_cm-1": 128, "symmetry": "A (∥ b)", "relative_intensity": 0, "raman_active": true, "kinetic_energy": "O 39%, F 27%, S 17%", "motion": "stretches Ag–O"}, {"frequency_cm-1": 131, "symmetry": "B (⊥ b)", "relative_intensity": 2, "raman_active": true, "kinetic_energy": "O 47%, Ag 25%, F 22%", "motion": "turns SO₃F groups"}, {"frequency_cm-1": 140, "symmetry": "A (∥ b)", "relative_intensity": 0, "raman_active": true, "kinetic_energy": "O 52%, Ag 28%, S 16%"}, {"frequency_cm-1": 141, "symmetry": "B (⊥ b)", "relative_intensity": 0, "raman_active": true, "kinetic_energy": "O 43%, F 39%", "motion": "turns SO₃F groups"}, {"frequency_cm-1": 172, "symmetry": "A (∥ b)", "relative_intensity": 2, "raman_active": true, "kinetic_energy": "O 51%, F 20%, Ag 17%", "motion": "turns SO₃F groups"}, {"frequency_cm-1": 172, "symmetry": "B (⊥ b)", "relative_intensity": 0, "raman_active": true, "kinetic_energy": "O 54%, Ag 19%, S 15%", "motion": "stretches Ag–O"}, {"frequency_cm-1": 196, "symmetry": "A (∥ b)", "relative_intensity": 2, "raman_active": true, "kinetic_energy": "O 81%", "motion": "turns SO₃F groups"}, {"frequency_cm-1": 198, "symmetry": "B (⊥ b)", "relative_intensity": 0, "raman_active": true, "kinetic_energy": "O 78%, S 16%", "motion": "turns SO₃F groups"}, {"frequency_cm-1": 387, "symmetry": "A (∥ b)", "relative_intensity": 0, "raman_active": true, "kinetic_energy": "O 68%, F 31%", "motion": "bends SO₃F groups"}, {"frequency_cm-1": 390, "symmetry": "B (⊥ b)", "relative_intensity": 0, "raman_active": true, "kinetic_energy": "O 69%, F 30%", "motion": "bends SO₃F groups"}, {"frequency_cm-1": 396, "symmetry": "A (∥ b)", "relative_intensity": 0, "raman_active": true, "kinetic_energy": "O 71%, F 29%", "motion": "bends SO₃F groups"}, {"frequency_cm-1": 397, "symmetry": "B (⊥ b)", "relative_intensity": 0, "raman_active": true, "kinetic_energy": "O 71%, F 29%", "motion": "bends SO₃F groups"}, {"frequency_cm-1": 408, "symmetry": "A (∥ b)", "relative_intensity": 0, "raman_active": true, "kinetic_energy": "O 73%, F 27%", "motion": "bends SO₃F groups"}, {"frequency_cm-1": 409, "symmetry": "B (⊥ b)", "relative_intensity": 0, "raman_active": true, "kinetic_energy": "O 72%, F 27%", "motion": "bends SO₃F groups"}, {"frequency_cm-1": 420, "symmetry": "A (∥ b)", "relative_intensity": 0, "raman_active": true, "kinetic_energy": "O 71%, F 28%", "motion": "bends SO₃F groups"}, {"frequency_cm-1": 424, "symmetry": "B (⊥ b)", "relative_intensity": 0, "raman_active": true, "kinetic_energy": "O 71%, F 28%", "motion": "bends SO₃F groups"}, {"frequency_cm-1": 539, "symmetry": "B (⊥ b)", "relative_intensity": 3, "raman_active": true, "kinetic_energy": "O 55%, F 31%", "motion": "bends SO₃F groups"}, {"frequency_cm-1": 540, "symmetry": "A (∥ b)", "relative_intensity": 0, "raman_active": true, "kinetic_energy": "O 56%, F 30%", "motion": "bends SO₃F groups"}, {"frequency_cm-1": 544, "symmetry": "A (∥ b)", "relative_intensity": 0, "raman_active": true, "kinetic_energy": "O 57%, F 30%", "motion": "bends SO₃F groups"}, {"frequency_cm-1": 545, "symmetry": "B (⊥ b)", "relative_intensity": 2, "raman_active": true, "kinetic_energy": "O 57%, F 30%", "motion": "bends SO₃F groups"}, {"frequency_cm-1": 553, "symmetry": "A (∥ b)", "relative_intensity": 0, "raman_active": true, "kinetic_energy": "O 67%, S 24%", "motion": "bends SO₃F groups"}, {"frequency_cm-1": 554, "symmetry": "B (⊥ b)", "relative_intensity": 4, "raman_active": true, "kinetic_energy": "O 68%, S 24%", "motion": "bends SO₃F groups"}, {"frequency_cm-1": 560, "symmetry": "B (⊥ b)", "relative_intensity": 4, "raman_active": true, "kinetic_energy": "O 66%, S 22%", "motion": "bends SO₃F groups"}, {"frequency_cm-1": 560, "symmetry": "A (∥ b)", "relative_intensity": 0, "raman_active": true, "kinetic_energy": "O 66%, S 22%", "motion": "bends SO₃F groups"}, {"frequency_cm-1": 569, "symmetry": "B (⊥ b)", "relative_intensity": 1, "raman_active": true, "kinetic_energy": "O 69%, S 19%", "motion": "bends SO₃F groups"}, {"frequency_cm-1": 569, "symmetry": "A (∥ b)", "relative_intensity": 5, "raman_active": true, "kinetic_energy": "O 69%, S 19%", "motion": "bends SO₃F groups"}, {"frequency_cm-1": 580, "symmetry": "A (∥ b)", "relative_intensity": 3, "raman_active": true, "kinetic_energy": "O 72%, S 19%", "motion": "bends SO₃F groups"}, {"frequency_cm-1": 583, "symmetry": "B (⊥ b)", "relative_intensity": 0, "raman_active": true, "kinetic_energy": "O 73%, S 18%", "motion": "bends SO₃F groups"}, {"frequency_cm-1": 704, "symmetry": "A (∥ b)", "relative_intensity": 17, "raman_active": true, "kinetic_energy": "S 49%, F 42%", "motion": "stretches S–F"}, {"frequency_cm-1": 731, "symmetry": "B (⊥ b)", "relative_intensity": 13, "raman_active": true, "kinetic_energy": "S 47%, F 40%", "motion": "stretches S–F"}, {"frequency_cm-1": 760, "symmetry": "B (⊥ b)", "relative_intensity": 17, "raman_active": true, "kinetic_energy": "F 48%, S 42%", "motion": "stretches S–F"}, {"frequency_cm-1": 769, "symmetry": "A (∥ b)", "relative_intensity": 2, "raman_active": true, "kinetic_energy": "F 47%, S 42%", "motion": "stretches S–F"}, {"frequency_cm-1": 1051, "symmetry": "A (∥ b)", "relative_intensity": 0, "raman_active": true, "kinetic_energy": "O 90%", "motion": "stretches S–O symmetrically"}, {"frequency_cm-1": 1051, "symmetry": "B (⊥ b)", "relative_intensity": 9, "raman_active": true, "kinetic_energy": "O 89%", "motion": "stretches S–O symmetrically"}, {"frequency_cm-1": 1061, "symmetry": "B (⊥ b)", "relative_intensity": 4, "raman_active": true, "kinetic_energy": "O 89%", "motion": "stretches S–O symmetrically"}, {"frequency_cm-1": 1063, "symmetry": "A (∥ b)", "relative_intensity": 3, "raman_active": true, "kinetic_energy": "O 89%", "motion": "stretches S–O symmetrically"}, {"frequency_cm-1": 1199, "symmetry": "A (∥ b)", "relative_intensity": 0, "raman_active": true, "kinetic_energy": "O 55%, S 45%", "motion": "stretches S–O antisymmetrically"}, {"frequency_cm-1": 1203, "symmetry": "B (⊥ b)", "relative_intensity": 18, "raman_active": true, "kinetic_energy": "O 54%, S 46%", "motion": "stretches S–O antisymmetrically"}, {"frequency_cm-1": 1213, "symmetry": "A (∥ b)", "relative_intensity": 0, "raman_active": true, "kinetic_energy": "O 55%, S 45%", "motion": "stretches S–O antisymmetrically"}, {"frequency_cm-1": 1219, "symmetry": "B (⊥ b)", "relative_intensity": 100, "raman_active": true, "kinetic_energy": "O 55%, S 45%", "motion": "stretches S–O antisymmetrically"}, {"frequency_cm-1": 1239, "symmetry": "A (∥ b)", "relative_intensity": 49, "raman_active": true, "kinetic_energy": "O 55%, S 45%", "motion": "stretches S–O antisymmetrically"}, {"frequency_cm-1": 1265, "symmetry": "B (⊥ b)", "relative_intensity": 4, "raman_active": true, "kinetic_energy": "O 55%, S 45%", "motion": "stretches S–O antisymmetrically"}, {"frequency_cm-1": 1291, "symmetry": "A (∥ b)", "relative_intensity": 12, "raman_active": true, "kinetic_energy": "O 55%, S 45%", "motion": "stretches S–O antisymmetrically"}, {"frequency_cm-1": 1309, "symmetry": "B (⊥ b)", "relative_intensity": 21, "raman_active": true, "kinetic_energy": "O 55%, S 45%", "motion": "stretches S–O antisymmetrically"}]}, "structure": {"cell": {"a": 5.402, "b": 8.205, "c": 7.57, "beta": 94.94}, "sites": [["Ag", "2a", 0.2074, 0, 0.1942], ["Ag", "2a", 0.2076, 0.5253, 0.2227], ["S", "2a", 0.2742, 0.2844, 0.6511], ["S", "2a", 0.3231, 0.7619, 0.8228], ["O", "2a", 0.0593, 0.2676, 0.7523], ["O", "2a", 0.2156, 0.6151, 0.8896], ["O", "2a", 0.2201, 0.9144, 0.8791], ["O", "2a", 0.2632, 0.4164, 0.5261], ["O", "2a", 0.4067, 0.2599, 0.1705], ["O", "2a", 0.488, 0.7646, 0.2457], ["F", "2a", 0.2396, 0.7582, 0.6177], ["F", "2a", 0.2587, 0.1233, 0.5315]], "relaxed_in": "r²SCAN", "starting_structure": "a calculated one from the Materials Project"}, "ground_state": {"method": "r²SCAN", "program": "dft", "energy_above_hull_meV_per_atom": 0, "magnetic_order": "none"}, "notes_on_the_results": {"notes": ["The Born charges, as means over directions and each element's atoms, are 1.41 for Ag, 3.49 for S, −1.32 for O and −0.94 for F. A line's dipole needn't follow from the mean Born charges, since their principal values run from 2.80 to 4.11 for S, from −2.33 to −0.63 for O and from −1.85 to −0.51 for F."]}, "run_times": {"this_property": ["r²SCAN DFPT Γ-point phonons, permittivity and Born charges with their ground state (24 atoms, 36 k-points, further k-points of its own for the field's response): 7 s on one H100 GPU."]}}